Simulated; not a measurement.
{"formula": "Hg4CdF12", "space_group": "I4/mmm", "property": "orbital make-up of the electronic states", "method": {"name": "r²SCAN, with Löwdin's projections of the states", "program": "our DFT code", "known_error": "In our tests on 61 crystals, our DFT code and VASP agreed within 0.05 eV on a centre and 1 point on a share nine times in ten, but another choice of orbitals often changes a share by 10 to 60% of itself, and typically moves a centre by 0.1 eV, or by 0.3 for an early metal's d and 0.7 for a metal's p."}, "notes": ["Our DFT code projects the states on free atoms' orbitals, made orthogonal by Löwdin's method, and our own script averages over energy, so counts and shares are approximate.", "A shell's centre is the mean energy of the middle 80% of its filled states, over all its element's atoms, and its marks are the means around their 10% and 90% points. Its count includes its share of the bonds, so a formally empty shell has one too.", "What a shell has below the lowest energy that is counted, as in the 2s bands of N, O and F, is left out, so its count can be short.", "In our tests against measurement (in arXiv:1505.05245 and arXiv:2007.11150), r²SCAN put the d states of Zn and Cd 1.6 to 3.2 eV too high.", "Energies are from the Fermi level, and states are counted down to −12 eV, or −17 for Hg 5d and Cd 4d. A shell may have gaps between its marks, so its centre is a mean and needn't be a level. Weight in a distant band can pull a mark far out, and the centre too.", "Densities of states are of both spins, and are converged to about 5%, except beside narrow peaks and in dips. Those at the Fermi level are averaged over about 0.1 eV, so beside a steep edge they take in its tail.", "The rest of the states lies in shells that aren't named, such as most elements' outer s, or in no orbital, as between the atoms. Most metals' empty p shells aren't projected on, so their neighbours' counts and shares take in part of that weight.", "These states are calculated without spin–orbit coupling, which would split Hg 5d."], "caution": "The crystal's structure or ground state is in some doubt; see the notes after the results.", "structure": {"cell": {"a": 8.596, "c": 8.166}, "sites": [["Hg", "8f", 0.25, 0.25, 0.25], ["Cd", "2a", 0, 0, 0], ["F", "8h", 0.3005, 0.3005, 0], ["F", "16n", 0, 0.2224, 0.1706]], "relaxed_in": "r²SCAN", "starting_structure": "a calculated one from the Alexandria database"}, "values": {"filled_shells": {"Hg 5d": {"electrons_per_atom": 9.7, "centre_eV": -4.55, "lower_mark_eV": -6.2, "upper_mark_eV": -1.5}, "Cd 4d": {"electrons_per_atom": 10.0, "centre_eV": -5.74, "lower_mark_eV": -6.3, "upper_mark_eV": -3.8}, "F 2p": {"electrons_per_atom": 5.7, "centre_eV": -2.7, "lower_mark_eV": -5.6, "upper_mark_eV": -1.2}}, "states_at_the_fermi_level_per_eV_per_atom": 0.31, "mean_states_per_eV_per_atom_in_ranges_from_the_fermi_level": {"−1.5 to 0 eV": 0.54, "−0.3 to 0 eV": 0.38, "0 to 0.3 eV": 0.24, "0 to 1.5 eV": 0.078}, "shares_at_the_fermi_level_percent": {"F 2p": 63, "Hg 5d": 35, "the rest": 1}, "states_at_the_fermi_level_per_eV_per_atom_of_its_element": {"Hg 5d": 0.46, "Cd 4d": 0.003, "F 2p": 0.28}}, "ground_state": {"method": "r²SCAN", "program": "our DFT code", "energy_above_hull_meV_per_atom": 64, "magnetic_order": "none"}, "notes_on_the_results": {"notes": ["Within 1.5 eV of the Fermi level the density of states, per eV and atom and averaged over about 0.1 eV, is highest (1.29) at the lower end of that range. Within 1.5 eV of the Fermi level it is lowest (0.000) at +1.40 eV.", "The remaining notes are on the crystal's structure and ground state.", "The ground state's Fermi level lies about 0.6 eV below a gap of about 1.6 eV, with 2 holes between them for every 17 atoms.", "By the formula's charges, there are holes on its Hg or its anions, which r²SCAN may spread too far. So the real crystal may have moments or a gap, as most other salts with such holes do in our calculations."]}, "run_times": {"this_property": ["Our DFT code, r²SCAN single point with density of states (17 atoms, 6×6×6 k-mesh, 11×11×11 k-mesh for the density of states): 28 s on 16 vCPUs (Intel Xeon)."]}}